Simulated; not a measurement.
{"formula": "PbCrPa2O8", "space_group": "Cmmm", "property": "band gap", "method": {"name": "HSE06, without phonons or spin–orbit coupling, but for the values that name the coupling", "program": "dft", "known_error": "In our tests on 44 magnetic insulators of 3d metals, HSE06 missed the measured gap, mostly an edge of absorption, by 0.7 eV on average, and was usually too wide."}, "notes": ["Whether the gap is direct is judged in the zone of the magnetic cell, which is 4 times as large as the crystal's primitive cell and folds its bands.", "HSE06 can hold up moments and open a false gap in a compound that is really a metal, as many with one d electron or a mixed valence are.", "That is with the moments along c, and is only an estimate, since a magnet's band edges may be other states in the two methods.", "The remaining notes are on the crystal's structure and ground state.", "Few compounds of Pa have been made, so a missing competing phase is likelier than usual.", "r²SCAN can choose the wrong magnetic order, or give one to a crystal that really has none."], "caution": "The crystal's structure or ground state is in some doubt; see the notes after the results.", "structure": {"cell": {"a": 6.866, "b": 7.015, "c": 7.051}, "sites": [["Pb", "2a", 0, 0, 0], ["Cr", "2d", 0, 0, 0.5], ["Pa", "4l", 0, 0.5, 0.2596], ["O", "4i", 0, 0.3235, 0], ["O", "4j", 0, 0.2973, 0.5], ["O", "8o", 0.1913, 0, 0.2903]], "relaxed_in": "r²SCAN", "starting_structure": "a calculated one from the Alexandria database"}, "values": {"band_gap_eV": 0.72, "gap_type": "indirect", "least_direct_gap_eV": 0.79, "band_gap_with_spin_orbit_eV": 0.71}, "ground_state": {"method": "r²SCAN", "program": "dft", "energy_above_hull_meV_per_atom": 185, "band_gap_eV": 0.12, "band_gap_with_spin_orbit_eV": 0.1, "magnetic_order": "antiferromagnetic"}, "notes_on_the_results": {"notes": ["The gap with spin–orbit coupling is HSE06's, less the 0.01 eV that the coupling takes from the gap in r²SCAN on this structure.", "The coupling changes the ground state's gap by at most a third, and on average narrows its direct gaps by under a third of the least one, so the bands are taken not to be inverted by it.", "The remaining notes are on the crystal's structure and ground state.", "The ground state's band edges weren't searched for again with spin–orbit coupling, so its gap with that may be too wide."]}, "run_times": {"this_property": ["HSE06 single point with band energies, 3 runs (48 atoms, 18 k-points, spin-polarised): from 17 min (bands at 8 k-points) to 21 min (bands at 7 k-points) on 32 vCPUs (Intel Xeon), summing to 58 min.", "PBEsol+U single point, 6 runs (48 atoms, 4 k-points, spin-polarised): 53 to 81 s each on 4 vCPUs (Intel Xeon), summing to 6.9 min.", "PBEsol+U search for the lowest filling of the orbitals (48 atoms, 4 k-points, spin-polarised, light settings): 1.9 min on 4 vCPUs (Intel Xeon).", "Together these used 32 vCPU-hours."]}}